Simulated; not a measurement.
{"material": "amorphous Al₅₃Si₄₇ oxynitride with 15% N", "family": "amorphous high-κ oxides", "design": {"base": "Al", "second": "Si", "second_percent": 47, "third": null, "third_percent": 0, "fourth": null, "fourth_percent": 0, "nitrogen": 15}, "nominal_atomic_percent": {"Al": 20.28, "N": 9.26, "O": 52.48, "Si": 17.98}, "method": "One cell of this glass, which learned potentials quenched from the melt and DFT then relaxed. One cell's values scatter about the glass's. Springs kept the hot anions from pairing. So fast a quench leaves more disorder than a real glass has, and the composition may really crystallise or unmix. VASP then calculated the cells in r²SCAN+rVV10 at one k-point, without spin. A cell counts as relaxed if no force is over 0.15 eV/Å. A learned potential proposes how the ions follow a strain or a field, and directions in which it slides are pinned. That can leave one cell's modulus a fifth too high. The moduli are Voigt's averages, an upper bound. Neighbours are counted within 1.32 times the cation's usual distance to its three nearest anions, and their means are over the cations. The mean bond length averages each kind of bond's median. The formation energy is from the elements' crystals and molecules, whose runs had their own cutoff and k-meshes, with no correction. The electrons' responses are plain r²SCAN's. The spectrum is of independent electrons on a finer mesh, with the empty bands raised by HSE06's shift. Tauc's line is fitted where α is 30,000 to 200,000 per cm, and no gap is given where it ends well below the cells' lowest transitions. The index is at 633 nm, from ε∞ in a finite field, with that spectrum's dispersion.", "check_against_measurements": {"summary": "Against measurements on dense films and bulk glasses of oxides and oxynitrides, this method's mean error, and its root-mean-square error in a change, were: density 1% low and 5% (45 cases); Young's modulus 18% low and 21% (29 cases); index 1% high and 3% (34 cases); dielectric constant κ 3% low and 37% (76 cases); Tauc gap 13% low and 23% (31 cases, and 1 with no value). Over amorphous materials of all sorts, they were 1% high and 2% for 50 bond lengths, and 1% high and 13% for 53 coordination numbers. No formation energy or thermal conductivity was compared.", "properties": {"density": {"bar": "met", "least_change_taken_as_resolved": "12%"}, "Young's modulus": {"bar": "missed, with an error in a change of 21% (23% among films), against a bar of 11% and 64% for predicting no change", "least_change_taken_as_resolved": "26%"}, "refractive index": {"bar": "missed, with an error in a change of 4.1% among films, against a bar of 3.5% and 19% for predicting no change", "least_change_taken_as_resolved": "7%"}, "dielectric constant κ": {"bar": "missed, with an error in a change of 37% (45% among films), against a bar of 15% and 90% for predicting no change", "least_change_taken_as_resolved": "57%"}, "Tauc gap": {"bar": "missed, with an error in a change of 23%, against a bar of 9% and 39% for predicting no change", "least_change_taken_as_resolved": "26%"}, "mean bond length": {"bar": "missed, with an error in a change of 2.7% among films, against a bar of 2% and 22% for predicting no change", "least_change_taken_as_resolved": "4%"}, "mean coordination number": {"bar": "missed, with an error in a change of 13% (15% among films), against a bar of 10% and 69% for predicting no change", "least_change_taken_as_resolved": "17%"}}}, "atoms_in_the_cell": {"Al": 21, "N": 9, "O": 54, "Si": 18}, "density_g_per_cm3": 2.716, "youngs_modulus_gpa": 122.309, "mean_coordination": 4.179, "mean_bond_length_angstrom": 1.742, "formation_energy_ev_per_atom": -2.735, "bulk_modulus_gpa": 78.339, "shear_modulus_gpa": 49.327, "failures": [], "structure_from_the_learned_potential": {"cubic_cell_side_angstrom": 10.814, "positions_angstrom": {"Al": [[0.713, 5.425, 0.374], [1.382, 10.353, 9.605], [1.099, 2.788, 9.391], [0.34, 2.879, 6.75], [9.249, 1.364, 7.939], [9.146, 3.09, 0.123], [8.933, 0.162, 10.315], [3.057, 7.123, 10.04], [1.076, 8.069, 0.646], [5.373, 10.042, 8.382], [3.099, 3.656, 2.852], [10.635, 6.707, 5.372], [0.166, 1.496, 3.758], [9.732, 7.252, 2.493], [8.93, 6.715, 7.51], [6.937, 5.324, 4.51], [2.492, 6.282, 4.511], [0.931, 9.17, 3.758], [7.957, 8.245, 5.09], [6.242, 7.158, 9.579], [8.661, 2.933, 3.171]], "N": [[0.463, 0.642, 2.087], [2.014, 1.21, 10.325], [0.056, 8.707, 2.081], [2.645, 6.375, 8.396], [10.714, 6.477, 7.192], [4.598, 10.737, 9.932], [8.332, 8.298, 6.845], [2.324, 9.0, 10.496], [8.496, 7.015, 1.203]], "O": [[1.9, 4.153, 10.513], [6.598, 7.149, 4.644], [1.166, 7.538, 4.498], [2.13, 2.581, 1.925], [1.939, 4.938, 3.364], [6.694, 8.834, 9.022], [10.752, 5.707, 2.103], [4.047, 9.722, 7.34], [9.08, 0.608, 6.381], [5.055, 9.145, 3.994], [6.866, 3.348, 7.115], [8.745, 10.53, 1.17], [9.727, 4.803, 10.584], [5.55, 4.62, 5.251], [7.152, 5.279, 2.769], [8.877, 10.368, 8.695], [0.186, 1.779, 8.21], [6.685, 10.624, 7.391], [4.383, 0.771, 3.616], [10.666, 10.246, 10.565], [10.491, 3.231, 2.957], [8.012, 3.731, 4.659], [2.828, 0.63, 5.721], [3.342, 1.399, 8.123], [8.221, 2.913, 1.528], [4.634, 7.995, 10.351], [4.316, 4.149, 7.53], [10.698, 7.005, 10.524], [4.193, 2.739, 10.273], [10.485, 5.109, 4.702], [8.039, 9.827, 4.423], [5.033, 2.04, 5.977], [2.085, 6.581, 0.663], [4.263, 9.832, 1.592], [0.671, 2.291, 5.206], [9.118, 1.363, 3.865], [1.13, 4.043, 7.91], [5.88, 7.449, 2.167], [9.377, 3.14, 7.031], [8.692, 1.833, 9.693], [2.511, 9.683, 3.472], [5.484, 6.468, 8.16], [1.553, 10.281, 7.887], [0.044, 2.549, 0.132], [4.152, 5.337, 9.988], [10.692, 10.404, 4.509], [8.137, 5.525, 6.34], [8.322, 6.665, 9.19], [6.492, 5.986, 0.073], [9.341, 7.407, 4.241], [4.02, 4.366, 1.58], [3.354, 2.985, 4.376], [4.024, 6.726, 3.949], [2.126, 5.53, 5.994]], "Si": [[9.122, 0.07, 4.894], [2.913, 0.034, 7.229], [5.376, 3.552, 6.433], [9.132, 6.406, 10.574], [0.321, 4.659, 3.344], [1.406, 5.708, 7.436], [6.939, 6.356, 1.57], [3.653, 1.313, 9.727], [1.213, 1.688, 0.999], [4.176, 5.558, 8.304], [3.595, 4.114, 0.075], [8.155, 3.893, 6.317], [3.99, 9.457, 0.058], [5.317, 7.603, 3.672], [7.749, 9.496, 7.838], [10.319, 10.233, 1.438], [3.882, 1.595, 4.929], [4.019, 10.08, 3.176]]}}, "structure_relaxed_by_dft": {"cubic_cell_side_angstrom": 10.803, "positions_angstrom": {"Al": [[0.711, 5.415, 0.375], [1.378, 10.343, 9.595], [1.107, 2.793, 9.381], [0.359, 2.881, 6.744], [9.262, 1.358, 7.934], [9.134, 3.086, 0.115], [8.911, 0.155, 10.309], [3.071, 7.101, 10.045], [1.075, 8.06, 0.642], [5.363, 10.014, 8.374], [3.106, 3.66, 2.853], [10.626, 6.701, 5.367], [0.16, 1.497, 3.759], [9.719, 7.239, 2.498], [8.911, 6.709, 7.504], [6.941, 5.326, 4.519], [2.486, 6.269, 4.498], [0.934, 9.157, 3.75], [7.942, 8.238, 5.079], [6.245, 7.149, 9.564], [8.635, 2.915, 3.16]], "N": [[0.448, 0.653, 2.087], [2.019, 1.209, 10.321], [0.056, 8.696, 2.082], [2.649, 6.392, 8.378], [10.695, 6.48, 7.187], [4.599, 10.725, 9.92], [8.324, 8.292, 6.832], [2.327, 8.993, 10.491], [8.481, 7.023, 1.199]], "O": [[1.905, 4.148, 10.513], [6.584, 7.142, 4.649], [1.16, 7.521, 4.472], [2.143, 2.577, 1.928], [1.933, 4.926, 3.361], [6.685, 8.823, 9.009], [10.736, 5.701, 2.105], [4.037, 9.688, 7.33], [9.066, 0.591, 6.385], [5.041, 9.139, 4.006], [6.865, 3.352, 7.13], [8.723, 10.495, 1.172], [9.715, 4.802, 10.567], [5.552, 4.619, 5.259], [7.144, 5.293, 2.779], [8.866, 10.353, 8.689], [0.203, 1.777, 8.199], [6.663, 10.612, 7.375], [4.399, 0.78, 3.608], [10.655, 10.248, 10.555], [10.472, 3.22, 2.955], [7.996, 3.713, 4.653], [2.838, 0.621, 5.707], [3.339, 1.385, 8.109], [8.2, 2.921, 1.516], [4.638, 7.99, 10.331], [4.302, 4.135, 7.531], [10.684, 7.006, 10.517], [4.196, 2.747, 10.248], [10.468, 5.101, 4.704], [8.007, 9.818, 4.412], [5.051, 2.031, 5.973], [2.08, 6.573, 0.666], [4.263, 9.817, 1.592], [0.69, 2.291, 5.198], [9.105, 1.36, 3.869], [1.133, 4.053, 7.915], [5.878, 7.464, 2.167], [9.382, 3.131, 7.018], [8.692, 1.828, 9.675], [2.504, 9.697, 3.464], [5.488, 6.453, 8.144], [1.544, 10.262, 7.88], [0.046, 2.556, 0.131], [4.137, 5.35, 9.978], [10.67, 10.379, 4.498], [8.134, 5.519, 6.319], [8.3, 6.661, 9.183], [6.476, 5.98, 0.077], [9.321, 7.392, 4.24], [4.036, 4.368, 1.585], [3.367, 2.994, 4.382], [4.016, 6.709, 3.93], [2.11, 5.529, 5.983]], "Si": [[9.101, 0.063, 4.891], [2.906, 0.02, 7.213], [5.375, 3.549, 6.44], [9.117, 6.403, 10.566], [0.313, 4.647, 3.345], [1.403, 5.726, 7.431], [6.93, 6.362, 1.569], [3.657, 1.313, 9.716], [1.212, 1.693, 1.005], [4.166, 5.559, 8.286], [3.601, 4.118, 0.078], [8.153, 3.879, 6.308], [3.988, 9.448, 0.056], [5.308, 7.597, 3.674], [7.741, 9.49, 7.82], [10.305, 10.221, 1.446], [3.892, 1.597, 4.926], [4.017, 10.077, 3.171]]}}, "run_times": ["melt and quench on the learned potential PET-MAD-S 1.6 (with VASP's single points, to correct its pressure), 6 runs (97 to 102 atoms): 3,595 to 14,455 s each on 4 vCPUs (AMD EPYC, Intel Xeon).", "r²SCAN+rVV10 relaxation in VASP, 6 runs (97 to 102 atoms): 211 to 475 s each on 16 vCPUs (AMD EPYC, Intel Xeon).", "r²SCAN response to a field in VASP, 4 runs (99 to 102 atoms): 532 to 2,235 s each on 16 vCPUs (AMD EPYC, Intel Xeon).", "r²SCAN+rVV10 force constants in VASP, 4 runs (99 to 102 atoms): 295 to 705 s each on 16 vCPUs (AMD EPYC, Intel Xeon).", "r²SCAN+rVV10 elastic constants in VASP, 6 runs (97 to 102 atoms): 428 to 871 s each on 16 vCPUs (AMD EPYC, Intel Xeon).", "HSE06 levels in VASP, 4 runs (99 to 102 atoms): 140 to 185 s each on 16 vCPUs (AMD EPYC).", "r²SCAN optical spectrum in VASP, 4 runs (99 to 102 atoms): 440 to 639 s each on 16 vCPUs (AMD EPYC).", "r²SCAN response to a field in VASP (again, by damped steps, as the Born charges had missed their sum rule) (102 atoms): 2,132 s on 16 vCPUs (AMD EPYC)."]}